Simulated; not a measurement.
{"step": "cyclo[C(C(C)(CH2))CCC(CH2)CHCH]* → cyclo[C(CC)CCC(CH2)CHCH]* + CH2*", "face": "Ru(10-15)", "about": "Part of a network of reactions for the thermal atomic layer deposition of Ru on itself. The slab was cut from the crystal at rev-vdW-DF2's lattice (a = 2.711, c = 4.276 Å), and is 7.2 Å thick, with its lowest 50% of atoms held. It has narrow (0001) terraces, between steps of both close-packed sorts. In rev-vdW-DF2's tests of this slab with Cl, CO and an adatom, a finer k-mesh than the energies' moved an energy of adsorption by up to 0.01 eV (0.6%), a wider cell (where the site was the same) by 0.01 eV (0.6%), and more held layers by 0.13 eV (7.0%), where the percentages are of those energies' mean size.", "method": "Plane-wave PAW DFT in our DFT code. rev-vdW-DF2 made the structures and vibrations, from starts that learned potentials proposed, and r²SCAN+rVV10, optB88-vdW and RPBE are single points on those structures. optB88-vdW is close kin to rev-vdW-DF2, so their agreement shows little, and RPBE has no dispersion, so it binds large fragments too weakly. A star marks what is adsorbed. Each fragment is alone in its cell on a clean face, where a film that grows is crowded and rough. Energies are electronic, with no zero-point energy unless they say so. The slab is Ru100, with its lowest 50 atoms held, in a cell of 1.69 nm² by 25 Å, with a dipole correction. Its k-mesh is 2×2 shifted for structures and 2×2 shifted for energies, which are extrapolated from a Gaussian smearing of 0.2 eV. Each energy had a search for lower electronic states. rev-vdW-DF2's also tested for a magnet, and the other methods have spin only where it found one. Wavenumbers are with the slab held still, so by the reduced mass the stretch of a bond to one of its atoms is too low, by up to about half where that atom is much the lighter. Reactants and products are each at their lowest found, and apart, from runs that aren't among those timed here. Atoms count as bonded within 1.22 times the sum of their covalent radii plus 0.1 Å, and hollows of different stacking aren't told apart.", "search": "The learned potential PET-MAD began 18 scans and 40 guesses with the bonds half made, and refined the lowest, which it also tried at 24 other places. Another learned potential climbed from 32 copies of the lowest tops. DFT tried 1 of the lowest paths, and a lower one may exist. Moves between sites and conformers are taken to be faster than the step. One calculator jumped between all these structures, which is the likely cause of any warning on its trajectory's energy.", "known_errors": ["Against 15 barriers of small molecules on Ru, Rh, Ir and NiAl, derived from measurements (three are those of functionals that match molecular beams, one of them RPBE), the mean absolute error was 0.41 eV (46% of the mean size) in rev-vdW-DF2, 0.50 (55%) in r²SCAN+rVV10, 0.35 (39%) in optB88-vdW and 0.16 (18%) in RPBE. On average rev-vdW-DF2 put the 7 from the gas 0.56 eV (77%) too low, the 5 splittings on the surface 0.29 eV (31%) too low and the 3 recombinations 0.28 eV (22%) too high. In rev-vdW-DF2, 29 differences between them of over 0.2 eV (0.87 on average) were 58% off, and 86% had the right sign. So rev-vdW-DF2 missed our pass mark (0.2 eV and 25%, with differences under 50% off and 85% right in sign). RPBE met it. Trends between faces are barely tested. No measured case had a halogen, a precursor or a large ligand, or was on Mo or a silicide.", "A random 162 steps were searched again on PET-MAD alone, about three times as hard and from another seed. In rev-vdW-DF2 its top was over 0.1 eV lower (about 14% of a typical barrier) in 24, and that much higher in 11. Only 10 of the lower ones were converged saddles that lead to the products, and those were at most 0.5 eV lower.", "As a test of the program alone, VASP made r²SCAN+rVV10 single points on the same structures for 1099 steps of smaller fragments without spin. Its barriers differed from our DFT code's by a mean 0.004 eV (0.6% of their mean size), and by at most 0.03."], "outcome": "The top is a saddle that was converged on DFT's forces, with a negative curvature along its mode. DFT relaxations from its two sides gave the structures before and after it. Those could stop at 0.05 eV/Å, so either may be a shelf and no true minimum.", "top_above_the_reactants_eV": {"rev-vdW-DF2": 1.42, "r²SCAN+rVV10": 1.46, "optB88-vdW": 1.41, "RPBE": 1.41, "range": "0.05 eV, 4% of their mean size (0.05 eV without RPBE)"}, "reaction_energy_eV": {"rev-vdW-DF2": 0.33, "r²SCAN+rVV10": 0.23, "optB88-vdW": 0.42, "RPBE": 0.36, "range": "0.19 eV, 57% of their mean size (0.19 eV without RPBE)", "signs": "agree"}, "rates": {"about": "By transition-state theory, at kT/h over the highest in free energy of the top and the two sides, with no tunnelling, diffusion or count of equivalent paths. Where two fragments meet, a constant is per site, and is to be multiplied by both coverages. The adsorbate's atoms vibrate harmonically on a rigid slab, with imaginary modes and those under 50 cm⁻¹ raised to that, which understates the entropy of what is loosely bound.", "°C": [200, 300, 400], "forward": {"rev-vdW-DF2_zero_point_change_to_the_top_eV": -0.08, "rev-vdW-DF2_prefactor_over_the_top_at_300_°C_per_s": "9.3e+12", "log10_rate_constant_per_s": {"rev-vdW-DF2": [-1.4, 1.2, 3.0], "r²SCAN+rVV10": [-1.9, 0.8, 2.6], "optB88-vdW": [-1.3, 1.2, 3.0], "RPBE": [-1.3, 1.3, 3.1], "range": [0.6, 0.5, 0.5], "range_without_RPBE": [0.6, 0.4, 0.4]}}, "backward": {"rev-vdW-DF2_zero_point_change_to_the_top_eV": 0.04, "rev-vdW-DF2_prefactor_over_the_top_at_300_°C_per_s": "6.4e+12", "log10_rate_constant_per_s": {"rev-vdW-DF2": [0.8, 2.9, 4.4], "r²SCAN+rVV10": [-0.8, 1.6, 3.3], "optB88-vdW": [1.8, 3.7, 5.1], "RPBE": [1.2, 3.2, 4.7], "range": [2.6, 2.1, 1.8], "range_without_RPBE": [2.6, 2.1, 1.8]}}}, "in_rev-vdW-DF2": {"apart": {"cyclo[C(C(C)(CH2))CCC(CH2)CHCH]*": "C to 3 Ru; C to 1 Ru (×6); C to 2 Ru (×3)", "CH2*": "C to 3 Ru; H to 1 Ru", "cyclo[C(CC)CCC(CH2)CHCH]*": "C to 3 Ru; C to 2 Ru (×3); C to 1 Ru (×5)"}, "along_the_path": {"before": {"eV_against_the_top_on_the_structures_mesh": -1.4, "parting_C2–C3_Å": 1.45, "bonded": "C to 3 Ru; C to 1 Ru (×6); C to 2 Ru (×3)"}, "top": {"eV_against_the_top_on_the_structures_mesh": 0.0, "parting_C2–C3_Å": 2.13, "bonded": "C to 3 Ru; C to 2 Ru (×4); C to 1 Ru (×4)"}, "after": {"eV_against_the_top_on_the_structures_mesh": -0.69, "parting_C2–C3_Å": 3.22, "bonded": "C to 3 Ru (×2); C to 2 Ru (×3); H to 1 Ru; C to 1 Ru (×5)"}}, "at_the_top": {"bonds_to_the_slab_Å": {"C1–Ru(s)": [1.99, 2.06, 2.09], "C2–Ru(s)": [2.06, 2.33], "C3–Ru(s)": [2.04, 2.29], "C7–Ru(s)": [2.05, 2.23], "C8–Ru(s)": [2.14, 2.17], "C9–Ru(s)": [2.51], "C10–Ru(s)": [2.15], "C13–Ru(s)": [2.21], "C15–Ru(s)": [2.47]}, "own_bonds_Å": {"C1–C2": 1.41, "C2–C6": 1.45, "C6–C7": 1.47, "C7–C8": 1.44, "C8–C9": 1.48, "C9–C10": 1.45, "C9–C13": 1.45, "C6–C15": 1.43, "C13–C15": 1.43}, "bader_charge_e": -1.78, "bader_charges_e": {"C1": -0.46, "C2": -0.21, "C3": -0.37, "C6": -0.0, "C7": -0.28, "C8": -0.27, "C9": -0.05, "C10": -0.18, "C13": -0.12, "C15": -0.11}, "work_function_eV": {"clean": 4.87, "with_it": 4.51}, "d_band_centre_of_the_bonded_atoms_when_clean_eV": -1.45, "largest_move_of_a_slab_atom_Å": 0.16, "wavenumbers_cm-1": "383i 150 188 214 231 266 307 320 345 401 425 453 457 468 497 519 536 553 589 619 630 644 669 747 775 800 837 844 903 952 966 1055 1092 1170 1218 1229 1266 1295 1308 1389 1397 1414 2939 2946 3014 3040 3062 3091", "structure_Å": "C1 0.00 0.00 -0.01; C2 0.31 1.19 0.69; C3 2.21 0.81 1.58; H4 2.68 1.44 2.35; H5 1.60 0.02 2.04; C6 -0.45 2.35 1.10; C7 -1.73 2.69 0.48; C8 -2.29 4.01 0.54; C9 -1.58 5.07 1.30; C10 -2.07 6.42 1.48; H11 -3.15 6.56 1.35; H12 -1.67 6.95 2.36; C13 -0.35 4.68 1.97; H14 0.08 5.38 2.69; C15 0.20 3.37 1.87; H16 1.05 3.12 2.51; Ru(s) -0.24 1.38 -1.56; Ru(s) 1.10 -1.03 -1.42; Ru(s) -1.63 -0.95 -0.65; Ru(s) 1.82 2.37 -0.04; Ru(s) 3.16 0.13 -0.09; Ru(s) -1.53 3.74 -1.47; Ru(s) -2.90 1.47 -0.68; Ru(s) -4.08 3.91 -0.63; Ru(s) 0.54 4.89 -0.05; Ru(s) -0.86 7.22 -0.12"}}, "notes": ["Whatever has over nine atoms other than H is in a wider cell than the rest. Each energy is taken against its own cell's clean slab."], "run_times": ["a search for a fragment's poses with the learned potential PET-MAD (116 atoms): 1,441 s on 16 vCPUs (AMD EPYC).", "a search for a step's saddles with the learned potential PET-MAD (116 atoms): 928 s on 16 vCPUs (AMD EPYC).", "rev-vdW-DF2 search for a saddle and its ends in our DFT code, with the learned potential PET-MAD choosing the steps (116 atoms): 1,240 s on 16 vCPUs (AMD EPYC).", "rev-vdW-DF2 relaxation of a slab in our DFT code (100 atoms): 60 s on 16 vCPUs (AMD EPYC).", "rev-vdW-DF2 single point on a slab in our DFT code, with a search for lower electronic states, 3 runs (100 to 116 atoms): 44 to 795 s each on 16 vCPUs (AMD EPYC).", "r²SCAN+rVV10 single point on a slab in our DFT code, with a search for lower electronic states, 2 runs (100 to 116 atoms): 226 to 330 s each on 16 vCPUs (AMD EPYC).", "optB88-vdW single point on a slab in our DFT code, with a search for lower electronic states, 2 runs (100 to 116 atoms): 54 to 81 s each on 16 vCPUs (AMD EPYC).", "RPBE single point on a slab in our DFT code, with a search for lower electronic states, 2 runs (100 to 116 atoms): 59 to 70 s each on 16 vCPUs (AMD EPYC, Intel Xeon).", "searches for saddles and their ends with a learned potential, and not DFT (116 atoms): 25 s on one shared H100.", "rev-vdW-DF2 force constants of an adsorbate by finite differences in our DFT code, 3 runs (116 atoms): 1,386 to 1,581 s each on 16 vCPUs (AMD EPYC)."]}